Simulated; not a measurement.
{"formula": "W0.881Mo0.119S2", "space_group": "P6_3/mmc", "property": "random alloy", "of": {"alloy": "W1-xMoxS2", "x": 0.119}, "method": {"name": "r²SCAN+rVV10 on a special quasirandom cell of 126 atoms, at 0 K and without the entropy of mixing; the gap is HSE06's without spin–orbit coupling, self-consistent on one k-point, plus what a dense mesh adds in the end members, and with degenerate band edges averaged", "program": "The DFT code, and icet 4.0 for the arrangement", "known_error": "In our tests on 150 semiconductors to which it gave 1 to 4 eV, HSE06 missed the measured gap by 0.3 eV on average, and was up to about 1 eV too narrow in ionic ones; in 15 alloys, mostly of tetrahedral semiconductors, its bowing was 0.2 eV off on average."}, "notes": ["In our tests two codes' mixing energies differed by up to 1.3 meV per atom, which here would be 0.04 eV in the interaction parameter.", "The distances are means over each shared site's 6 nearest atoms.", "The formation energy is relative to bcc Mo, bcc W and orthorhombic S₈.", "Our list of phases has no other structure of this formula, so none was compared.", "Coordinates of k are in the reciprocal axes of the conventional cell."], "structure": {"cell": {"a": 3.171, "c": 12.485}, "sites": [[{"W": 0.881, "Mo": 0.119}, "2c", "1/3", "2/3", 0.25], ["S", "4f", "1/3", "2/3", 0.6249]], "relaxed_in": "r²SCAN+rVV10", "starting_structure": "one between the relaxed WS2 and MoS2, both begun in the structure of WS2, which is a measured one from the Crystallography Open Database"}, "values": {"band_gap_eV": 1.56, "band_gap_with_spin_orbit_eV": 1.52, "gap_type": "indirect", "valence_top_at": "Γ", "conduction_bottom_at": "near k = (0.17, 0.17, 0)", "least_direct_gap_at_the_points_calculated_eV": 2.31, "gaps_to_the_conduction_edge_at_other_points_eV": {"K": 1.64}, "bowing_at_this_x_eV": 0.04, "end_members_gaps_in_this_structure_eV": {"WS2": 1.57, "MoS2": 1.47}, "mixing_energy_meV_per_atom": -0.7, "interaction_parameter_eV_per_shared_site": -0.019, "formation_energy_eV_per_atom": -0.926, "density_g_per_cm3": 7.25, "volume_Å3_per_atom": 18.12, "volume_above_vegards_law_percent": 0.0, "mean_nearest_neighbour_distances_Å": {"W–S": 2.41, "Mo–S": 2.41}}, "ground_state": {"method": "r²SCAN+rVV10", "program": "dft", "energy_above_hull_meV_per_atom": 0}, "notes_on_the_results": {"notes": ["The gap with spin–orbit coupling is HSE06's, less the 0.04 eV that the coupling takes from r²SCAN+rVV10's gap in this cell.", "The structure is the supercell's average, in WS2's symmetry, and the atoms lie up to 0.01 Å from its sites. A learned potential took the relaxation's first steps, and DFT finished it."]}, "run_times": {"this_property": ["r²SCAN+rVV10 single point, 5 runs (6 atoms): from 3 s (72 k-points) to 18 s (98 k-points, spin-polarised) on 4 vCPUs, summing to 55 s.", "r²SCAN+rVV10 relaxation, 4 runs (6 atoms): from 9 s (432 k-points, 4 steps) to 48 s (98 k-points, 11 steps) on 4 vCPUs (AMD EPYC), summing to 2.1 min.", "r²SCAN+rVV10 relaxation (126 atoms, 2×2×2 k-mesh, 6 steps): 19 min on 16 vCPUs (AMD EPYC).", "r²SCAN+rVV10 single point with band energies, 8 runs (6 atoms): from 6 s (98 k-points, bands at 8 k-points) to 11 s (98 k-points, bands at 21 k-points) on 4 vCPUs, summing to 63 s.", "r²SCAN+rVV10 single point with band energies (126 atoms, 1 k-point, bands at 5 k-points): 5.2 min on 16 vCPUs (AMD EPYC).", "r²SCAN+rVV10+SOC single point with band energies, 3 runs (6 atoms): from 15 s (72 k-points, bands at 10 k-points) to 31 s (21 k-points, bands at 3 k-points) on 4 vCPUs, summing to 76 s.", "r²SCAN+rVV10+SOC single point with band energies (126 atoms, 1 k-point, bands at 2 k-points): 24 min on 32 vCPUs (AMD EPYC).", "The learned potential PET-MAD, first guess at the structure, which DFT may not use (6 atoms): 11 s on 4 vCPUs (Intel Xeon).", "The learned potential PET-MAD, relaxations of the shaken end members, with the choice of their supercell (126 atoms): 30 s on 4 vCPUs (Intel Xeon).", "HSE06 single point with band energies, 4 runs (6 atoms, bands at 3 k-points): from 18 s to 28 s (both of those: 243 k-points) on 16 vCPUs (AMD EPYC), summing to 93 s.", "icet and the learned potential PET-MAD, search for a special quasirandom structure, and its relaxation to start DFT from (126 atoms): 37 s on 4 vCPUs (Intel Xeon).", "HSE06 single point with unfolded bands (126 atoms, 1 k-point, bands at 3 k-points): 16 min on 32 vCPUs (AMD EPYC).", "Together these used 28 vCPU-hours.", "Of these, the runs added for a random alloy's supercell used 28 vCPU-hours.", "Its runs, timed or not, include those on its pure end members."]}}